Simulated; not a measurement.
{"formula": "Ba2CeFe2O6", "space_group": "R-3m", "property": "altermagnetism and spin splitting", "method": {"name": "r²SCAN+U (U = 1 eV on Ce and 2.5 eV on Fe)", "program": "dft", "known_error": "Its classing of a given order agreed with a second analysis for all 137 antiferromagnets in our tests, so it is as sure as the calculated order and structure."}, "notes": ["These values belong to the calculated collinear order, which may well not be the real one, and another order would have others.", "The remaining notes are on the crystal's structure and ground state.", "In our tests on oxides, the gap in r²SCAN with a U missed measured ones by 0.5 eV on average, and was about as often too wide as too narrow.", "r²SCAN+U can choose the wrong magnetic order, or give one to a crystal that really has none."], "caution": "The crystal's structure or ground state is in some doubt; see the notes after the results.", "structure": {"cell": {"a": 6.123, "c": 17.393}, "sites": [["Ba", "6c", 0, 0, 0.211], ["Ce", "3a", 0, 0, 0], ["Fe", "6c", 0, 0, 0.4182], ["O", "18h", 0.1575, 0.8425, 0.0868]], "relaxed_in": "r²SCAN+U (U = 1 eV on Ce and 2.5 eV on Fe)", "starting_structure": "a calculated one from the Alexandria database"}, "values": {"is_altermagnet": false, "largest_spin_moment_within_a_sphere_μB": 3.21}, "ground_state": {"method": "r²SCAN+U", "program": "dft", "energy_above_hull_meV_per_atom": 80, "magnetic_order": "antiferromagnetic"}, "notes_on_the_results": {"notes": ["In the calculated order, spins are opposed in all of the Fe–Fe pairs at 2.85 Å. The real crystal's pattern can be another.", "It isn't an altermagnet, since a translation takes one spin's atoms to the other's, which makes the two spins' bands the same at every k-point. None of the orders that were searched is one.", "The remaining notes are on the crystal's structure and ground state.", "The lowest calculated mixture of competing phases rests on the fitted energy of Fe, with which that metal's compounds are usually off by 0.1 eV for each of its atoms, and seldom by over 0.3. Alloys and other metal-rich compounds of Fe are left out in r²SCAN+U, and one of them might lower the mixture."]}}